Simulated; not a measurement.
{"formula": "K2NaInF6", "space_group": "Fm-3m", "property": "spin–orbit splittings at the band edges", "method": {"name": "r²SCAN with spin–orbit coupling", "program": "dft", "known_error": "In our tests on 11 semiconductors with no atom heavier than tellurium, r²SCAN's split-off energies were typically 5% under the measured ones (in Carrier and Wei, arXiv:cond-mat/0403409), while its gaps are usually too narrow, and its spin splittings have had only one test against measurement (Sakano et al., arXiv:1205.3005)."}, "notes": ["The bands, and so the gap, were made self-consistent with spin–orbit coupling, with no atom moved.", "The crystal has an inversion, which with time reversal keeps every level twofold, so no band's spins are split.", "The remaining notes are on the crystal's structure and ground state.", "A real form can lie above another if it is made at high pressure or temperature. DFT can also misrank two forms, as r²SCAN puts rutile above anatase, and hcp Co above bcc.", "The gap of a halide in r²SCAN is typically 25 to 35% too narrow, by our tests."], "structure": {"cell": {"a": 8.539}, "sites": [["K", "8c", 0.25, 0.25, 0.25], ["Na", "4a", 0, 0, 0], ["In", "4b", 0.5, 0.5, 0.5], ["F", "24e", 0.258, 0, 0]], "relaxed_in": "r²SCAN", "starting_structure": "a calculated one from the Materials Project"}, "values": {"r²SCAN_gap_without_the_coupling_eV": 6.41, "r²SCAN_gap_with_the_coupling_eV": 6.4, "valence_top_at": "L", "conduction_bottom_at": "Γ", "valence_spin_splitting_meV": 0, "valence_spin_splitting_coefficient_α_eV_Å": 0, "conduction_spin_splitting_meV": 0, "conduction_spin_splitting_coefficient_α_eV_Å": 0}, "ground_state": {"method": "r²SCAN", "program": "dft", "energy_above_hull_meV_per_atom": 10, "magnetic_order": "none"}, "notes_on_the_results": {"notes": ["Without the coupling, neither edge is a threefold level that lies clear of the other bands, so no split-off energy is given.", "The remaining notes are on the crystal's structure and ground state.", "The crystal lies 10 meV per atom above another structure of this formula, one from OQMD in space group P2_1/c."]}, "run_times": {"this_property": ["r²SCAN+SOC single point with band energies (10 atoms, 4×4×4 k-mesh, with a search for the band edges over many further k-points): 6 s on 16 vCPUs (AMD EPYC)."]}}